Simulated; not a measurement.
{"reaction": "[SnCl₂(H₂O)] + Cl⁻ ⇌ [SnCl₃]⁻ + H₂O", "what": "Binding of Cl⁻, to give Sn(II) with 3 × chloride, at a net charge of −1", "ligand": {"name": "chloride", "as_a_neutral_molecule": "HCl", "SMILES_without_its_movable_protons,_and_with_its_donors_numbered": "[Cl-:1]"}, "about": "An equilibrium in water at 25 °C and infinite dilution, of the sort that decides what wet etches, cleans and polishes dissolve and keep in solution. A complex here has one central atom, and is given in its lowest form found, with whatever number of bound waters that has. Ions and ligands are crossed to fill series, so many of these species would really precipitate, polymerise or react further, or form too slowly to be seen, and none of that is considered.", "series": ["Binding of Cl⁻, to give M(II) with 3 × chloride, at a net charge of −1", "Binding of L, with a charge of −1, to give Sn(II) with 3 × L, at a net charge of −1", "Binding of Cl⁻, to give Sn(II) with n × chloride, at a net charge of +2 − n"], "method": {"solvent": "There are two models of the water, both inside a continuum. The fuller one gives each solute 12 explicit outer waters, beyond any that are bound to its centre. The other has no outer waters. The continuum has no hydrogen bonds, and hydrates small or highly charged ions too weakly, so without outer waters a reaction that neutralises charge is often too favourable by many powers of ten.", "structures": "The learned potential OrbMol-v2, with a cheap continuum and corrections from DFT, searched the number of bound waters, the donors, the protons' places, the shape and the conformation. The lowest forms were then relaxed in B3LYP-D4 by PySCF, in C-PCM water with SMD's radii, with def2-SVP on H to F, def2-TZVP on heavier atoms (less the main groups' f functions), and diffuse functions on N, chalcogens and halogens. They were ranked by their free energy in ωB97M-V, the main method, less 8 kJ/mol for each bound water, which is our estimate of its gain from outer waters. The lowest was given outer waters, as were any close second and any likely form with one or two more bound waters, which may last only among outer ones. The lowest of those was then taken, by that method and the potential's vibrations, or by DFT's own where those were in doubt. It's used in every method. The model with no outer waters uses the form from which that cluster was begun, which needn't be its own lowest. Except under its clusters, a species is described below as it is with no outer waters.", "outer_waters": "The learned potential searched about 250 arrangements of the outer waters on that form, and B3LYP-D4 relaxed the whole of the likeliest cluster in which the solute keeps its protons and ligands. Its vibrations are from one-sided differences of DFT's forces, less the potential's estimate of their anharmonic error. A solute X has the chemical potential of X(H₂O)₁₂, less that of (H₂O)₁₂ at a twelfth of the liquid's concentration. One minimum so stands for the liquid's many arrangements. Bound waters may come off as it relaxes, which leaves more than 12 outer ones, and those further ones are subtracted at water's own chemical potential. The solute's conformation isn't searched again among the waters, so it may keep an inner hydrogen bond that they would really open. A free ligand, or an ion with only water's ligands, usually has the mean of two or three independent searches. Any CCSD(T) value with outer waters is ωB97M-V's, plus what CCSD(T) changes in the reaction without them, in which each proton is for this counted as H₃O⁺ less H₂O. There is none if a species has another form among the waters.", "free_energies": "All methods share the terms for nuclear motion: a rigid rotor with B3LYP-D4's unscaled harmonic vibrations, from differences of its forces, with Grimme's free-rotor entropy for modes under about 100 cm⁻¹. Small imaginary wavenumbers, which waters' nearly free turns often give, count as real. The terms include the spin's multiplicity and the symmetry number, which for a complex and its clusters is that of its donors on the nearest ideal polyhedron, halved if it's chiral and its ligand isn't. A linear complex has the whole molecule's, if that is larger. Other forms, conformers and orbital degeneracy aren't counted. Solutes are at 1 mol/L, and water is the pure liquid.", "energies": "Final energies are single points by PySCF, in the def2-TZVPD basis with density fitting, in SMD's continuum of water at 25 °C, with SMD18's radii for Br and I and at least 2 Å for each metal. Elements past Kr have def2's scalar-relativistic core potentials, and there is no other relativity, no spin–orbit coupling and no counterpoise correction. The second continuum is C-PCM, with 1.2 times the van der Waals radii (1.32 Å for H, and at least 2.4 Å for metals) and no surface tensions. The values in a vacuum are on the same structures. There most ions with two or more negative charges don't bind their last electrons, which only the basis holds in. CCSD(T) is a composite estimate of its basis limit in a vacuum, with ωB97M-V's solvation energy added: Hartree–Fock in quadruple zeta, MP2's correlation extrapolated from triple and quadruple zeta (both by PySCF), and Psi4's DLPNO-CCSD(T) less its local MP2 in triple zeta, with its normal cut-offs, but for a tight one on pairs and looser ones on triples. The bases are jun-cc-pV(n+d)Z for H, B to F and Al to Cl, cc-pwCVnZ for the d block, and aug-cc-pwCVnZ less its highest diffuse shell for the heavier p block, with core potentials from Cu on. The d block's outer cores and the heavier p block's d shells are correlated, and other cores are frozen. On 14 small reactions of ours, the local approximation was 0.014 eV (0.6% of their mean size) from canonical CCSD(T) on average, and at most 0.04 eV (3%), and bound every complex a little too weakly.", "water": "With outer waters, a water molecule's chemical potential is the step from (H₂O)₁₂ to (H₂O)₁₃, by the means of about 16 searches of each. Without them, it's that of one molecule in the continuum, at 55.34 mol/L.", "properties": "Charges, spins and Wiberg's bond orders are of ωB97M-V's orbitals in SMD, in intrinsic atomic orbitals that are built on the free atoms' Hartree–Fock orbitals. The frontier levels are that calculation's too, where the lowest empty one is often a diffuse state, and the dipole is about the centre of mass.", "tests": "Of 464 species that were searched again with twice the starts, 13 came out over 14 kJ/mol lower with outer waters, which is 2.5 powers of ten in a constant, and 13 as much higher. The largest fall was 25 kJ/mol. Of 925 searches of outer waters on ions that had several, 1 ended over 25 kJ/mol above their middle one, or the lower of two. Such a stray is left out, but wouldn't be noticed in a complex with a ligand, which nearly always has only one. In 189 reactions with no outer waters, ωB97M-V/def2-QZVPPD was 2.9 kJ/mol from the main method on average (4.2% of their free energies' mean size). In 189 reactions with no outer waters, ωB97M-V by Psi4 was 0.9 kJ/mol from the main method on average (1.3% of their free energies' mean size).", "runs": "The runs below include those on rival forms, whose warnings needn't apply to the forms that are used."}, "results": [{"model": "with 12 outer waters", "equation": "[SnCl₂(H₂O)] + Cl⁻ ⇌ [SnCl₃]⁻ + H₂O", "known_error": "Against 553 binding constants that were measured, or follow from measured constants, ωB97M-V's values with 12 outer waters were 2.5 powers of ten off on average (50% of their mean size), with a mean error of +1.8. The other methods' average misses were: PBE0-D3(BJ) 3.3, r²SCAN-D4 2.9, CCSD(T) 2.5 (on 131). Between like-charged cases that differ only in the ion or the ligand, the 2741 changes were off by 67% of their measured mean size, and 92% of the 1754 of a power of ten or more had the right sign. Within one oxidation state, the 2708 changes were off by 67% of their measured mean size, and 92% of the 1736 of a power of ten or more had the right sign. The check of ωB97M-V, whose marks were 2 powers of ten, 50% and 85%, was missed. For the 270 with a ligand that we class, like this one, as binding by one donor, the mean error was +0.3, with a standard deviation of 1.9. For the 16 with this case's charges, the mean error was −0.1, with a standard deviation of 2.0. For the 15 with this ion, the mean error was +0.1, with a standard deviation of 3.9. For the 39 with this ligand, the mean error was −1.0, with a standard deviation of 2.0.", "scatter": "Independent searches of one solute's outer waters scatter by about 6 kJ/mol, which here is a standard deviation of about 1.5 in the value.", "log₁₀ K of binding": {"ωB97M-V": -0.5, "PBE0-D3(BJ)": -1.4, "r²SCAN-D4": -1.7, "CCSD(T)": 0.7}, "agreement": "The 4 methods differ in sign, and span 2.4. They share the structures and the model of the water, whose errors aren't in that spread."}, {"model": "with no outer waters", "equation": "[SnCl₂(H₂O)] + Cl⁻ ⇌ [SnCl₃]⁻ + H₂O", "known_error": "Against 553 binding constants that were measured, or follow from measured constants, ωB97M-V's values with no outer waters were 9.3 powers of ten off on average (185% of their mean size), with a mean error of +9.3. The other methods' average misses were: PBE0-D3(BJ) 10.0, r²SCAN-D4 10.1, LC-ωPBE-D3(BJ) 10.4, CCSD(T) 9.1 (on 188). Between like-charged cases that differ only in the ion or the ligand, the 2741 changes were off by 121% of their measured mean size, and 93% of the 1754 of a power of ten or more had the right sign. Within one oxidation state, the 2708 changes were off by 120% of their measured mean size, and 93% of the 1736 of a power of ten or more had the right sign. The check of ωB97M-V, whose marks were 2 powers of ten, 50% and 85%, was missed. For the 270 with a ligand that we class, like this one, as binding by one donor, the mean error was +6.9, with a standard deviation of 5.1. For the 16 with this case's charges, the mean error was +8.7, with a standard deviation of 4.2. For the 15 with this ion, the mean error was +10.8, with a standard deviation of 7.8. For the 39 with this ligand, the mean error was +8.3, with a standard deviation of 4.2.", "log₁₀ K of binding": {"ωB97M-V": 8.7, "PBE0-D3(BJ)": 9.7, "r²SCAN-D4": 9.6, "LC-ωPBE-D3(BJ)": 9.2, "CCSD(T)": 10.0}, "agreement": "The 5 methods agree in sign, and span 1.3, or 15% of ωB97M-V's value. They share the structures and the model of the water, whose errors aren't in that spread.", "in_another_continuum": {"ωB97M-V in C-PCM": 7.9}}], "free_energy's_parts_kJ_per_mol": {"ωB97M-V energy in a vacuum": -172.7, "ωB97M-V SMD solvation": 124.3, "B3LYP-D4 nuclear motion, with spin and symmetry": -1.3, "total with no outer waters": -49.8, "ωB97M-V change to the model with outer waters": 52.9, "total with 12 outer waters": 3.1}, "species": [{"species": "[SnCl₂(H₂O)]", "spin": "singlet", "coordination_number": 3, "shape": "trigonal pyramidal", "bonds_to_the_centre": [{"donor": "Cl", "B3LYP-D4_lengths_Å": [2.513, 2.518], "ωB97M-V_bond_orders": [0.7, 0.7]}, {"donor": "H₂O", "B3LYP-D4_lengths_Å": [2.378], "ωB97M-V_bond_orders": [0.3]}], "ωB97M-V_charges_e": {"Sn": 0.96, "Cl, on average": -0.56, "H₂O": 0.16}, "most_positive_proton": {"on": "O", "ωB97M-V_charge_e": 0.439, "B3LYP-D4_bond_length_Å": 0.974}, "ωB97M-V_levels_eV": {"highest filled": -9.339, "lowest empty": 0.443}, "ωB97M-V_dipole_D": 8.34, "ωB97M-V_SMD_solvation_energy_kJ_per_mol": -84.5, "CCSD_T1_diagnostic": 0.0131, "B3LYP-D4_zero_point_energy_kJ_per_mol": 68.2, "symmetry_number": 1, "searched": {"relaxations by the learned potential": 264, "constitutions ranked by DFT": 13, "forms that DFT began to relax": 7}, "other_forms": [{"form": "[SnCl₂(H₂O)₂]", "spin": "singlet", "shape": "seesaw", "donors": {"Cl": 2, "H₂O": 2}, "free_energy_above_it_with_no_outer_waters_kJ_per_mol": {"ωB97M-V": 2.6, "PBE0-D3(BJ)": 3.5, "r²SCAN-D4": 1.3, "LC-ωPBE-D3(BJ)": 5.4}}], "forms_compared_with_outer_waters": {"about": "Each is from its own search, and as DFT left it. Their free energies are by ωB97M-V and B3LYP-D4's vibrations, since the learned potential's were in doubt here.", "forms": [{"form": "[SnCl₂(H₂O)]", "spin": "singlet", "shape": "trigonal pyramidal", "donors": {"Cl": 2, "H₂O": 1}, "free_energy_kJ_per_mol": 0}, {"form": "[SnCl₂(H₂O)₂]", "spin": "singlet", "shape": "seesaw", "donors": {"Cl": 2, "H₂O": 2}, "free_energy_kJ_per_mol": 15}]}, "its_clusters_with_outer_waters": [{"hydrogen_bonds_given_to_the_outer_waters": 2, "hydrogen_bonds_taken_from_them": 3, "ωB97M-V_charge_on_them_e": 0.08, "B3LYP-D4_bonds_to_the_centre_Å": {"Cl": [2.534, 2.589], "H₂O": [2.235]}, "ωB97M-V_chemical_potential_less_that_with_no_outer_waters_kJ_per_mol": 6.0}]}, {"species": "Cl⁻", "spin": "singlet", "ωB97M-V_most_negative_donor's_charge_e": -1.0, "ωB97M-V_levels_eV": {"highest filled": -8.9, "lowest empty": 2.17}, "ωB97M-V_dipole_D": 0.0, "ωB97M-V_SMD_solvation_energy_kJ_per_mol": -269.7, "CCSD_T1_diagnostic": 0.0066, "B3LYP-D4_zero_point_energy_kJ_per_mol": 0.0, "symmetry_number": 1, "its_clusters_with_outer_waters": [{"hydrogen_bonds_given_to_the_outer_waters": 0, "hydrogen_bonds_taken_from_them": 4, "ωB97M-V_charge_on_them_e": -0.25, "ωB97M-V_chemical_potential_less_that_with_no_outer_waters_kJ_per_mol": -32.2}, {"hydrogen_bonds_given_to_the_outer_waters": 0, "hydrogen_bonds_taken_from_them": 4, "ωB97M-V_charge_on_them_e": -0.27, "ωB97M-V_chemical_potential_less_that_with_no_outer_waters_kJ_per_mol": -30.5}, {"hydrogen_bonds_given_to_the_outer_waters": 0, "hydrogen_bonds_taken_from_them": 4, "ωB97M-V_charge_on_them_e": -0.26, "ωB97M-V_chemical_potential_less_that_with_no_outer_waters_kJ_per_mol": -31.9}]}, {"species": "[SnCl₃]⁻", "spin": "singlet", "coordination_number": 3, "shape": "trigonal pyramidal", "bonds_to_the_centre": [{"donor": "Cl", "B3LYP-D4_lengths_Å": [2.557, 2.557, 2.558], "ωB97M-V_bond_orders": [0.64, 0.64, 0.64]}], "ωB97M-V_charges_e": {"Sn": 0.79, "Cl, on average": -0.6}, "ωB97M-V_levels_eV": {"highest filled": -8.656, "lowest empty": 0.769}, "ωB97M-V_dipole_D": 6.88, "ωB97M-V_SMD_solvation_energy_kJ_per_mol": -199.1, "CCSD_T1_diagnostic": 0.0131, "B3LYP-D4_zero_point_energy_kJ_per_mol": 5.8, "B3LYP-D4_symmetric_stretch_of_the_bonds_to_the_centre_cm⁻¹": 247, "symmetry_number": 3, "searched": {"relaxations by the learned potential": 352, "constitutions ranked by DFT": 8, "forms that DFT began to relax": 11}, "B3LYP-D4_harmonic_wavenumbers_cm⁻¹": "90 91 111 213 214 247", "B3LYP-D4_atoms_Å": "Sn 0.000 0.000 0.000; Cl -2.452 0.661 -0.305; Cl 0.869 2.389 -0.275; Cl -0.086 0.122 2.553", "forms_compared_with_outer_waters": {"about": "Each is from its own search, and as DFT left it. Their free energies are by ωB97M-V and the learned potential's vibrations, and are unsure by about 10 kJ/mol. ", "forms": [{"form": "[SnCl₃]⁻", "spin": "singlet", "shape": "trigonal pyramidal", "donors": {"Cl": 3}, "free_energy_kJ_per_mol": 0}, {"form": "[SnCl₃(H₂O)]⁻", "spin": "singlet", "shape": "seesaw", "donors": {"Cl": 3, "H₂O": 1}, "free_energy_kJ_per_mol": 14}]}, "its_clusters_with_outer_waters": [{"hydrogen_bonds_given_to_the_outer_waters": 0, "hydrogen_bonds_taken_from_them": 6, "ωB97M-V_charge_on_them_e": -0.24, "B3LYP-D4_bonds_to_the_centre_Å": {"Cl": [2.554, 2.583, 2.611]}, "ωB97M-V_chemical_potential_less_that_with_no_outer_waters_kJ_per_mol": 18.3}], "the_first_cluster's_B3LYP-D4_atoms_Å": "Sn 0.000 0.000 0.000; Cl -1.096 1.821 1.417; Cl 0.681 1.692 -1.869; Cl 2.278 0.160 1.207; O 3.276 7.077 0.370; H 2.804 6.389 0.902; H 2.839 7.913 0.591; O 1.766 7.565 -4.138; H 1.936 7.008 -3.340; H 1.004 8.113 -3.899; O 3.585 3.484 -2.033; H 2.839 2.884 -2.203; H 3.181 4.387 -2.067; O 1.440 4.440 4.160; H 1.329 3.458 4.123; H 2.210 4.587 4.730; O -2.508 2.579 -2.273; H -2.537 3.392 -1.712; H -1.588 2.268 -2.193; O 2.317 5.952 -1.975; H 2.721 6.439 -1.217; H 1.505 5.554 -1.581; O 3.749 3.037 0.688; H 3.745 3.187 -0.290; H 3.308 2.175 0.805; O -2.449 4.845 -0.674; H -1.465 4.879 -0.575; H -2.680 5.644 -1.170; O 1.998 4.953 1.517; H 1.799 4.817 2.476; H 2.640 4.237 1.273; O 0.984 1.738 3.884; H 0.241 1.759 3.247; H 1.686 1.291 3.380; O -2.932 3.217 -4.923; H -2.761 3.016 -3.971; H -2.327 3.943 -5.133; O 0.281 4.684 -0.573; H 0.799 4.759 0.270; H 0.395 3.757 -0.854"}], "run_times": ["a search by a learned potential (OrbMol-v2, with a cheap continuum), with single points by B3LYP-D4 in C-PCM water in PySCF, 3 runs (3 to 12 atoms): 18 to 94 s each on 8 vCPUs (AMD EPYC).", "relaxation of the likeliest forms by B3LYP-D4 in C-PCM water, in PySCF, 2 runs (10 to 12 atoms): 172 to 223 s each on 8 vCPUs (AMD EPYC).", "a search by a learned potential (OrbMol-v2, with a cheap continuum), with single points and forces by B3LYP-D4 in C-PCM water in PySCF, 2 runs (10 to 12 atoms): 82 to 88 s each on 8 vCPUs (AMD EPYC, Intel Xeon).", "relaxation of the likeliest forms by B3LYP-D4 in C-PCM water, in PySCF, 3 runs (3 to 9 atoms): 17 to 105 s each on 4 vCPUs (AMD EPYC, Intel Xeon).", "vibrations by B3LYP-D4 in C-PCM water, in PySCF, 4 runs (3 to 9 atoms): 5 to 177 s each on 4 vCPUs (AMD EPYC).", "def2-TZVPD single points in PySCF, in four functionals in SMD water, and in ωB97M-V also in C-PCM and a vacuum, 7 runs (1 to 12 atoms): 9 to 179 s each on 4 vCPUs (AMD EPYC).", "a search for forms with more bound waters by a learned potential (OrbMol-v2, with a cheap continuum), with single points by B3LYP-D4 in C-PCM water in PySCF, 2 runs (10 to 12 atoms): 29 to 32 s each on 8 vCPUs (AMD EPYC, Intel Xeon).", "a search of outer waters by a learned potential (OrbMol-v2, with a cheap continuum), 8 runs (37 to 48 atoms): 348 to 647 s each on 32 vCPUs (AMD EPYC, Intel Xeon).", "relaxation with outer waters by B3LYP-D4 in C-PCM water, in PySCF, 8 runs (37 to 48 atoms): 310 to 1,332 s each on 16 vCPUs (AMD EPYC, Intel Xeon).", "def2-TZVPD single points in PySCF, in three functionals in SMD water, 5 runs (40 to 48 atoms): 511 to 913 s each on 16 vCPUs (AMD EPYC, Intel Xeon).", "vibrations with outer waters by B3LYP-D4 in C-PCM water, in PySCF, 9 runs (37 to 48 atoms): 642 to 2,123 s each on 32 vCPUs (AMD EPYC, Intel Xeon).", "single point by B3LYP-D4 in C-PCM water, in PySCF (1 atoms): 11 s on 4 vCPUs (AMD EPYC).", "def2-TZVPD single points in PySCF, in three functionals in SMD water, 3 runs (37 atoms): 535 to 639 s each on 8 vCPUs (AMD EPYC, Intel Xeon)."]}